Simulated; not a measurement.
{"formula": "Na3NpHf2N6", "space_group": "C2/m", "property": "spin–orbit splittings at the band edges", "method": {"name": "r²SCAN with spin–orbit coupling", "program": "dft", "known_error": "In our tests on 11 semiconductors with no atom heavier than tellurium, r²SCAN's split-off energies were typically 5% under the measured ones (in Carrier and Wei, arXiv:cond-mat/0403409), while its gaps are usually too narrow, and its spin splittings have had only one test against measurement (Sakano et al., arXiv:1205.3005)."}, "notes": ["The bands, and so the gap, were made self-consistent with spin–orbit coupling, with no atom moved.", "The crystal has an inversion, which with time reversal keeps every level twofold, so no band's spins are split.", "Coordinates of k are in the reciprocal axes of the conventional cell.", "The remaining notes are on the crystal's structure and ground state.", "With spin–orbit coupling a gap in r²SCAN is usually too narrow, so it needn't be nearer the real one than the gap without."], "values": {"r²SCAN_gap_without_the_coupling_eV": 0.71, "r²SCAN_gap_with_the_coupling_eV": 0.55, "valence_top_at": "Γ", "conduction_bottom_at": "zone-boundary point k = (0, 1, 0.5)", "valence_spin_splitting_meV": 0, "valence_spin_splitting_coefficient_α_eV_Å": 0, "conduction_spin_splitting_meV": 0, "conduction_spin_splitting_coefficient_α_eV_Å": 0}, "structure": {"cell": {"a": 5.681, "b": 9.85, "c": 5.951, "beta": 108.57}, "sites": [["Na", "2a", 0, 0, 0], ["Na", "4g", 0, 0.3322, 0], ["Np", "2d", 0, 0.5, 0.5], ["Hf", "4h", 0, 0.1668, 0.5], ["N", "4i", 0.2417, 0, 0.6895], ["N", "8j", 0.2247, 0.3388, 0.6909]], "relaxed_in": "r²SCAN", "starting_structure": "a calculated one from the Alexandria database"}, "ground_state": {"method": "r²SCAN", "program": "dft", "energy_above_hull_meV_per_atom": 29, "magnetic_order": "none"}, "notes_on_the_results": {"notes": ["Without the coupling, neither edge is a threefold level that lies clear of the other bands, so no split-off energy is given.", "The remaining notes are on the crystal's structure and ground state.", "At its size, the gap in r²SCAN is typically 20 to 40% too narrow, by our tests, and can be under half the real one."]}, "run_times": {"this_property": ["r²SCAN+SOC single point with band energies (12 atoms, 100 k-points, with a search for the band edges over many further k-points): 2.4 min on 16 vCPUs (AMD EPYC)."]}}